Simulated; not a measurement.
{"formula": "Sc3ZnGa", "space_group": "Cmcm", "property": "magnetic moments under pressure", "method": {"name": "r²SCAN, from cells of slightly less and more volume with the shape and atoms relaxed, at 0 K", "program": "dft", "known_error": "In our tests of r²SCAN on three strongly magnetic metals, the net moment's fall with pressure was within 12% of the measured one in two of them, but three times too small in YFe₂, and in 29 crystals whose d ln m/d ln V was 1 or more, another meta-GGA found no magnetic order in half, and typically differed by a factor of two in the rest."}, "notes": ["The remaining notes are on the crystal's structure and ground state.", "r²SCAN can give a metal moments that are too large, or that the real one lacks, and can choose the wrong order."], "structure": {"cell": {"a": 4.757, "b": 17.533, "c": 4.757}, "sites": [["Sc", "4c", 0, 0.0622, 0.25], ["Sc", "4c", 0, 0.2504, 0.25], ["Sc", "4c", 0, 0.4386, 0.25], ["Zn", "4c", 0, 0.8474, 0.25], ["Ga", "4c", 0, 0.6547, 0.25]], "relaxed_in": "r²SCAN", "starting_structure": "a calculated one from the Alexandria database"}, "values": {"log_moment_slope_with_log_volume": -0.28, "hydrostatic_bulk_modulus_GPa": 76.2}, "ground_state": {"method": "r²SCAN", "program": "dft", "energy_above_hull_meV_per_atom": 48, "magnetic_order": "ferromagnetic"}, "notes_on_the_results": {"notes": ["With 2% less and more volume (steps of 0.02 in ln V), and the shape and atoms relaxed, in the same magnetic order, the pressure changes by +1.58 and −1.46 GPa, which is a bulk modulus of 76.2 GPa. Each 1% of volume changes a by 0.32%, b by 0.36% and c by 0.32%.", "The integral of the spin density's size, which is 0.37 μB per atom, changes by +0.48% when squeezed and by −0.62% when stretched, so d ln m/d ln V is −0.28. The net moment changes by +0.011 and −0.014 μB per formula unit."]}, "run_times": {"this_property": ["r²SCAN relaxation in a fixed cell, 8 runs (10 atoms, 540 k-points, spin-polarised): from 35 s (2 steps) to 2.0 min (3 steps) on 16 vCPUs, summing to 11 min."]}}